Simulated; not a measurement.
{"defect": "a vacancy of Ge", "passivant": "2 H", "place": "3.5 Å into the Si₀.₅Ge₀.₅ from interface 1, the (001) interface of Si₀.₅Ge₀.₅ under Si", "stack": "Si₀.₅Ge₀.₅ on Si(001)", "series": ["H at one Ge vacancy (at Ge99, a vacancy of Ge) in a stack of Si₀.₅Ge₀.₅ on Si(001), by the number of passivating atoms"], "model": "The clean cell has 240 atoms and is 12.2 × 12.2 Å in the plane. It repeats 17 Å of Si₀.₅Ge₀.₅ and 16 Å of Si, with no vacuum. The cell is a coherent (001) superlattice of 17 Å of Si₀.₅Ge₀.₅ and 16 Å of Si, with Si's r²SCAN lattice constant in the plane (a = 5.444 Å). The Si₀.₅Ge₀.₅ is compressed by 1.9%. The alloy is quasi-random, with nearly its mean composition in each plane, and its band edges are those of a small cell that was chosen to match larger random ones'. It was built from the ideal lattices, and r²SCAN relaxed its atoms and, with the alloy ordered, its period.", "method": "Plane-wave PAW DFT in our DFT code, with waves that fade out about a cutoff of 510 eV and end at 561, the one k-point (¼, ¼, ¼) and 0.01 eV of Gaussian smearing. The meta-GGA r²SCAN and the screened hybrid HSE06 each relaxed all the atoms, at a fixed lattice. The learned potential PET-MAD, which knows no charge, relaxed 66 starts of the bare defect and 52 with the passivant, and proposed their forms. Rough neutral single points, and then the relaxed states' orbitals, suggested which charges could be stable with the Fermi level between about -0.3 and 1.1 eV on HSE06's scale below. No charge past ±4 was tried, nor past ±2 in a cell that differs from the clean one only by an O atom or an added H. r²SCAN relaxed the likeliest forms, and any that were built by rule, with the charge +2, +1, 0, −1, −2, −3 or −4 when bare and +2, +1, 0, −1 or −2 with the passivant. In each charge that the bare defect or the passivated one held, it also relaxed any new form among the lowest two that another learned potential found from those forms and 32 or more distortions. For the bare and the passivated defect that search had two rounds, whose starts and forms are counted together, repeats included. The second had more and other distortions, and handed up to twice as many forms to r²SCAN. HSE06 relaxed the lowest of them, and further starts. Each charge's lowest state was then solved again with a free spin and a search for lower electronic states. A charge counts only if it stays at the defect, and its periodic images are removed by this study's own solution of Komsa and Pasquarello's model for layered dielectrics. The single points are only of the charges that HSE06 holds. So small a cell can't show a shallow level. A layer's band edges are calculated apart, in the same functional on a k-mesh, and lined up by the potential at its inner atoms. They are the bulk material's, and lack a thin layer's confinement, though a monolayer's are those of the lone sheet. A crystal's have r²SCAN's shift from spin–orbit coupling, which nothing else has, and a glass's lie in the tails of its bands. No energy has vibrations or temperature.", "known_errors": "Against 10 measured activation energies of H₂'s reaction with dangling bonds and of the H's loss, with zero-point terms, HSE06 was 0.35 eV off on average (16% of their size). That missed our marks, but beat predicting no change between like cases. The others' mean misses were: HISS 0.36 eV (17%), r²SCAN 0.39 eV (18%). At the Si and Ge of a channel, its barriers counted from H₂ in the gas were on average 0.33 eV too low (21%), and its energies to free an H atom 0.48 eV too high (18%). Some of the measured barriers count from H₂ dissolved in the oxide, which could move that first error by 0.1 eV (6%) either way. Those are all in Si, SiGe, SiC or SiO₂, and no other material's, passivant's or step's energy was checked. r²SCAN's anharmonic X–H stretches were on average 2.6% from 12 measured ones, some of them on free surfaces. That failed our check, as it did no better between like cases than predicting no change. Against 10 measured levels of dangling bonds at Si and SiC under SiO₂, HSE06 was 0.58 eV off on average (28% of the gap). That failed our check, as it did no better between like cases than predicting no change. On Si its +1/0 levels were on average 0.31 eV too low (28%), and its 0/−1 levels 0.13 eV too high (12%). On SiC those of a C adatom over a second-layer C, which may not be the measured centre, were 2.01 eV too high (62%). Against 46 measured levels of main-group defects in bulk crystals, placed in the middle of such stacks' channels, HSE06 gave a value for 43, and was 0.13 eV off on average (7% of the gap). That missed our marks, but beat predicting no change between like cases. Against 24 measured levels of transition metals placed likewise, HSE06 was 0.18 eV off on average (13% of the gap). That passed our check. Against 7 measured valence offsets of heterojunctions, HSE06 was 0.12 eV off on average (23% of their size). That missed our marks, but beat predicting no change between like cases. HSE06's isotropic hyperfine couplings were a median of 22% from 9 measured ones. That missed our marks, but beat predicting no change between like cases. This stack's HSE06 barrier for holes from Si₀.₅Ge₀.₅ into Si, as a mean over its interfaces, is 0.15 eV (42%) over one laboratory's measurement. A 4×4 k-mesh moved r²SCAN's formation energies of seven defects by up to 0.03 eV (about 1%) in a stack on Si that is 12 Å wide, and a Si vacancy's by 0.18 eV (about 5%) in one of 11 Å. The search for forms had one round unless the method says two, and it can miss a lower one, above all in a glass. After one round, a harder search put some charge over 0.1 eV lower in r²SCAN in 18 of 70 random defects, by 0.55 eV on average (19% of those formation energies) and up to 1.3. After two, a third round did so in 8 of 50 others, by 0.47 eV on average (23% of those formation energies) and up to 1.0. A state with fewer than two unpaired electrons had our DFT code's light search for lower electronic states, and its standard one lowered none of 180 such states. In 139 defects, VASP's r²SCAN levels on the same structures differed by 0.02 eV on average (0.8% of the first layer's HSE06 gap). In 73 cases drawn at random, a wider search from another seed found a passivated form over 0.1 eV lower in r²SCAN for 21, by up to 3.44 eV (74% of its binding energy). In 69 cases, VASP's r²SCAN binding energy on the same structures differed by 0.03 eV on average (0.5%).", "notes": ["The lone interstitial: In HSE06's charge +1 it brings the new bonds Si54–H241 and Ge64–H241. In HSE06's charge −1 it brings the new bond Si55–H241.", "In HSE06 the conduction band of Si reaches into the gap of Si₀.₅Ge₀.₅, to 0.61 eV, so a level or a Fermi level over that lies in that band.", "Bare: In r²SCAN charge 0 lies 0.13 eV lower, by its relaxation alone, once the defect has moved to a site nearby, which isn't counted here.", "With the passivant: In charge −2 the atoms ended in different forms in HSE06 and r²SCAN, so part of their difference is one of structure.", "With the passivant: At a level outside the gap of Si₀.₅Ge₀.₅, one of the two charges would in time give its carrier to those bands. It stays at the defect here, since this thin cell's gap is wider or its own atoms hold it."], "conventions": "Edges, levels and orbitals count from each functional's own valence edge of Si₀.₅Ge₀.₅, where that layer comes nearest to the bare defect, though a lone interstitial inside that layer counts from the edge at its own place. A built-in field makes that edge vary with depth, which moves any energy that changes the charge. A binding energy is what it takes to remove the passivant, and a reaction energy is negative where passivation gives energy off. An energy at an edge or at mid-gap has the Fermi level there in Si₀.₅Ge₀.₅, and each defect in its lowest held charge. Atoms keep their numbers in the clean stack, added ones follow those, and z runs across the layers. Each near atom is at its periodic image nearest the defect, so a bond may cross the cell's edge. An IAO charge is an atom's charge in our DFT code's intrinsic atomic orbitals.", "band_edges_eV": {"HSE06": {"Si₀.₅Ge₀.₅": {"valence": 0.0, "conduction": 0.73}, "Si": {"valence": -0.51, "conduction": 0.61}}, "HISS": {"Si₀.₅Ge₀.₅": {"valence": 0.0, "conduction": 0.98}, "Si": {"valence": -0.55, "conduction": 0.86}}, "TASK": {"Si₀.₅Ge₀.₅": {"valence": 0.0, "conduction": 0.72}, "Si": {"valence": -0.49, "conduction": 0.51}}, "r²SCAN": {"Si₀.₅Ge₀.₅": {"valence": 0.0, "conduction": 0.42}, "Si": {"valence": -0.48, "conduction": 0.28}}, "G₀W₀ from HSE06, in the bulk crystal, on HSE06's scale, with no like correction to the defect's levels": {"known_error": "G₀W₀'s edges aren't shown to be better than the hybrids'. It has no vertex terms or vibrations, its gap of Si is 1.41 eV, or 26% over the 1.12 measured at room temperature, and a start from r²SCAN made seven crystals' gaps 6 to 15% narrower.", "Si₀.₅Ge₀.₅": {"valence": -0.55, "conduction": 0.42}, "Si": {"valence": -1.06, "conduction": 0.34}}}, "binding_energy_eV": {"against 2 free H atoms": {"with both in charge 0": {"HSE06": 5.85, "HISS": 6.29, "r²SCAN": 5.91}, "with both in charge −1": {"HSE06": 5.73, "HISS": 6.17, "r²SCAN": 5.81}, "with both in charge −2": {"HSE06": 5.39, "HISS": 5.85, "r²SCAN": 5.1}, "at the valence edge": {"HSE06": 5.85, "HISS": 6.29, "r²SCAN": 5.91}, "at mid-gap": {"HSE06": 5.8, "HISS": 6.28, "r²SCAN": 5.8}, "at the conduction edge": {"HSE06": 5.41, "HISS": 5.87, "r²SCAN": 5.59}}, "against 2 separate atoms of interstitial H, as found at one place 8.1 Å into the Si₀.₅Ge₀.₅": {"at the valence edge, where HSE06 gives that the charge +1": {"HSE06": 3.98, "r²SCAN": 4.25}, "at mid-gap, where HSE06 gives that the charge −1": {"HSE06": 4.22, "r²SCAN": 3.95}, "at the conduction edge, where HSE06 gives that the charge −1": {"HSE06": 3.09, "r²SCAN": 3.33}}}, "reaction_energy_at_mid-gap_eV": {"exchanging atoms with H₂ molecules": {"HSE06": -1.27, "HISS": -1.76, "r²SCAN": -1.13}}, "effect on the gap of Si₀.₅Ge₀.₅": {"bare, it has a deep level in the gap; with the passivant, it has a deep level in the gap": ["HSE06", "HISS", "TASK", "r²SCAN"]}, "lowest_held_charges_as_the_Fermi_level_rises_through_that_gap": {"bare": {"HSE06": ["0", "−1", "−2"], "HISS": ["0", "−1", "−2"], "TASK": ["0", "−1", "−2"], "r²SCAN": ["0", "−1", "−2"]}, "passivated": {"HSE06": ["0", "−1"], "HISS": ["0", "−1"], "TASK": ["0", "−1", "−2"], "r²SCAN": ["0", "−1"]}}, "charge_transition_levels_eV": {"bare": {"0/−1": {"HSE06": 0.31, "HISS": 0.48, "TASK": 0.18, "r²SCAN": 0.1}, "−1/−2": {"HSE06": 0.42, "HISS": 0.67, "TASK": 0.22, "r²SCAN": 0.2}}, "passivated": {"0/−1": {"HSE06": 0.44, "HISS": 0.6, "TASK": 0.32, "r²SCAN": 0.2}, "−1/−2": {"HSE06": 0.75, "HISS": 0.99, "TASK": 0.71, "r²SCAN": 0.91}}}, "agreement_of_the_functionals": {"spread_of_the_binding_energy_at_mid-gap": "0.48 eV, or 8% of HSE06's binding energy", "all_give_the_reaction_with_the_elements_one_sign": true}, "bare_at_mid-gap_in_HSE06": [{"charge": "−1", "net_spin_moment_mu_B": 1, "atoms": [{"atom": "Si109", "bonds_angstrom": {"Ge111": 2.417, "Ge120": 2.417, "Si92": 2.524}, "bond_angles_degrees": [97.7, 98.6, 100.8], "iao_charge": 0.07, "iao_charge_in_the_clean_stack": 0.07}, {"atom": "Si104", "bonds_angstrom": {"Si114": 2.371, "Ge119": 2.415, "Si94": 2.498}, "bond_angles_degrees": [97.3, 99.9, 104.7], "iao_charge": 0.04, "iao_charge_in_the_clean_stack": 0.04}, {"atom": "Ge84", "bonds_angstrom": {"Si80": 2.409, "Ge74": 2.459, "Ge95": 2.534}, "bond_angles_degrees": [97.8, 100.1, 101.6], "iao_charge": -0.14, "iao_charge_in_the_clean_stack": -0.02}, {"atom": "Ge89", "bonds_angstrom": {"Si71": 2.406, "Si91": 2.463, "Ge79": 2.463}, "bond_angles_degrees": [99.9, 101.7, 101.9], "iao_charge": -0.17, "iao_charge_in_the_clean_stack": -0.04}], "distances_across_the_defect_angstrom": {"Si109–Si104": 2.77, "Ge84–Ge89": 3.11, "Si109–Ge84": 3.33, "Si109–Ge89": 3.34, "Si104–Ge84": 3.4, "Si104–Ge89": 3.49}, "largest_move_of_a_host_atom_angstrom": {"within 5 Å": 0.6, "beyond": 0.19}, "hirshfeld_spins": {"Ge89": 0.18, "Ge84": 0.17, "Ge95": 0.08, "Si91": 0.07}, "hyperfine_couplings_MHz": [{"atom": "Ge84", "isotope": "Ge-73", "isotropic": -197.7, "principal_values": [-212.1, -191.7, -189.2]}, {"atom": "Ge89", "isotope": "Ge-73", "isotropic": -173.0, "principal_values": [-188.6, -166.1, -164.3]}, {"atom": "Si91", "isotope": "Si-29", "isotropic": -66.3, "principal_values": [-83.8, -58.4, -56.6]}, {"atom": "Ge95", "isotope": "Ge-73", "isotropic": -41.8, "principal_values": [-49.7, -38.3, -37.4]}], "localised_orbitals": [{"eV": 0.17, "spin": "up", "filling": 1.0, "share_on_the_near_atoms": 0.57, "largest_shares": {"Ge84": 0.14, "Ge89": 0.14, "Ge95": 0.07, "Si91": 0.06}}, {"eV": 0.73, "spin": "down", "filling": 0.0, "share_on_the_near_atoms": 0.6, "largest_shares": {"Ge84": 0.14, "Ge89": 0.14, "Ge95": 0.07, "Si91": 0.06}}, {"eV": 0.9, "spin": "up", "filling": 0.0, "share_on_the_near_atoms": 0.44, "largest_shares": {"Si109": 0.12, "Si104": 0.11, "Si92": 0.05, "Si94": 0.04}}, {"eV": 0.91, "spin": "down", "filling": 0.0, "share_on_the_near_atoms": 0.45, "largest_shares": {"Si109": 0.12, "Si104": 0.11, "Si92": 0.05, "Si94": 0.04}}], "included_correction_for_periodic_images_eV": 0.03}], "passivated_in_HSE06": [{"charge": "0", "net_spin_moment_mu_B": 0, "atoms": [{"atom": "H241", "bonds_angstrom": {"Si109": 1.474}, "iao_charge": -0.09}, {"atom": "H242", "bonds_angstrom": {"Si104": 1.476}, "iao_charge": -0.09}, {"atom": "Si109", "bonds_angstrom": {"H241": 1.474, "Si92": 2.337, "Ge120": 2.366, "Ge111": 2.367}, "bond_angles_degrees": [105.7, 106.7, 107.2, 107.7, 114.2, 114.7], "iao_charge": 0.14, "iao_charge_in_the_clean_stack": 0.07}, {"atom": "Si104", "bonds_angstrom": {"H242": 1.476, "Si114": 2.333, "Si94": 2.334, "Ge119": 2.373}, "bond_angles_degrees": [106.0, 106.0, 106.6, 110.2, 111.1, 116.3], "iao_charge": 0.12, "iao_charge_in_the_clean_stack": 0.04}, {"atom": "Ge84", "bonds_angstrom": {"Si80": 2.388, "Ge74": 2.437, "Ge95": 2.591}, "bond_angles_degrees": [98.9, 100.5, 107.4], "iao_charge": -0.01, "iao_charge_in_the_clean_stack": -0.02}, {"atom": "Ge89", "bonds_angstrom": {"Si71": 2.399, "Ge79": 2.438, "Si91": 2.522}, "bond_angles_degrees": [99.0, 101.9, 107.7], "iao_charge": -0.04, "iao_charge_in_the_clean_stack": -0.04}], "distances_across_the_defect_angstrom": {"Ge84–Ge89": 2.92, "Si109–Ge84": 3.87, "Si109–Ge89": 3.9, "Si104–Ge84": 3.92, "Si104–Ge89": 3.95, "Si109–Si104": 4.17}, "new_bonds_angstrom": {"Si104–H242": 1.48, "Si109–H241": 1.47}, "largest_move_of_a_host_atom_angstrom": {"within 5 Å": 0.51, "beyond": 0.19}, "localised_orbitals": [{"eV": 0.58, "spin": "both", "filling": 0.0, "share_on_the_near_atoms": 0.58, "largest_shares": {"Ge84": 0.14, "Ge89": 0.14, "Ge95": 0.07, "Si91": 0.06}}], "included_correction_for_periodic_images_eV": 0.0, "near_atoms_angstrom": {"H241": [0.82, 0.26, 0.21], "H242": [-0.83, -0.24, 0.21], "Si109": [1.98, 0.66, 1.02], "Si104": [-1.98, -0.65, 1.04], "Ge84": [-0.41, 1.35, -1.94], "Ge89": [0.51, -1.42, -1.92], "Si91": [1.1, -3.39, -0.47], "Ge95": [-1.15, 3.37, -0.5], "Si114": [-2.47, 1.19, 2.39], "Ge119": [-1.26, -2.47, 2.37], "Ge120": [1.26, 2.44, 2.41], "Ge111": [2.47, -1.19, 2.41], "Si94": [-3.65, -1.3, -0.45], "Si92": [3.69, 1.24, -0.47], "Si80": [1.28, 2.37, -3.28], "Ge74": [-2.41, 1.14, -3.33], "Si71": [2.47, -1.19, -3.28], "Ge79": [-1.22, -2.45, -3.29], "Si107": [-3.0, 2.95, 0.95], "Ge101": [3.01, -3.0, 0.9], "Si108": [-0.6, -4.25, 0.91]}}, {"charge": "−1", "net_spin_moment_mu_B": 1, "atoms": [{"atom": "H241", "bonds_angstrom": {"Si109": 1.474}, "iao_charge": -0.08}, {"atom": "H242", "bonds_angstrom": {"Si104": 1.476}, "iao_charge": -0.07}, {"atom": "Si109", "bonds_angstrom": {"H241": 1.474, "Si92": 2.337, "Ge111": 2.366, "Ge120": 2.369}, "bond_angles_degrees": [106.0, 106.9, 106.9, 108.2, 114.0, 114.3], "iao_charge": 0.14, "iao_charge_in_the_clean_stack": 0.07}, {"atom": "Si104", "bonds_angstrom": {"H242": 1.476, "Si114": 2.333, "Si94": 2.334, "Ge119": 2.375}, "bond_angles_degrees": [105.8, 106.3, 106.6, 110.7, 111.3, 115.5], "iao_charge": 0.12, "iao_charge_in_the_clean_stack": 0.04}, {"atom": "Ge84", "bonds_angstrom": {"Si80": 2.395, "Ge74": 2.446, "Ge95": 2.539}, "bond_angles_degrees": [98.6, 100.7, 102.8], "iao_charge": -0.11, "iao_charge_in_the_clean_stack": -0.02}, {"atom": "Ge89", "bonds_angstrom": {"Si71": 2.401, "Ge79": 2.443, "Si91": 2.469}, "bond_angles_degrees": [99.3, 102.3, 104.2], "iao_charge": -0.14, "iao_charge_in_the_clean_stack": -0.04}], "distances_across_the_defect_angstrom": {"Ge84–Ge89": 3.06, "Si109–Ge84": 3.79, "Si109–Ge89": 3.82, "Si104–Ge84": 3.83, "Si104–Ge89": 3.89, "Si109–Si104": 4.14}, "new_bonds_angstrom": {"Si104–H242": 1.48, "Si109–H241": 1.47}, "largest_move_of_a_host_atom_angstrom": {"within 5 Å": 0.44, "beyond": 0.11}, "hirshfeld_spins": {"Ge89": 0.19, "Ge84": 0.19, "Ge95": 0.07, "Si91": 0.07}, "hyperfine_couplings_MHz": [{"atom": "Ge84", "isotope": "Ge-73", "isotropic": -235.7, "principal_values": [-250.6, -229.5, -226.9]}, {"atom": "Ge89", "isotope": "Ge-73", "isotropic": -207.3, "principal_values": [-223.0, -200.3, -198.6]}, {"atom": "Si91", "isotope": "Si-29", "isotropic": -75.2, "principal_values": [-90.3, -68.7, -66.6]}, {"atom": "Ge95", "isotope": "Ge-73", "isotropic": -49.5, "principal_values": [-56.2, -46.7, -45.7]}], "localised_orbitals": [{"eV": 0.32, "spin": "up", "filling": 1.0, "share_on_the_near_atoms": 0.59, "largest_shares": {"Ge89": 0.14, "Ge84": 0.14, "Ge95": 0.07, "Si91": 0.06}}, {"eV": 0.92, "spin": "down", "filling": 0.0, "share_on_the_near_atoms": 0.55, "largest_shares": {"Ge89": 0.13, "Ge84": 0.13, "Ge95": 0.06, "Si91": 0.06}}], "included_correction_for_periodic_images_eV": 0.01}, {"charge": "−2", "net_spin_moment_mu_B": 0, "atoms": [{"atom": "H241", "bonds_angstrom": {"Si109": 1.475}, "iao_charge": -0.06}, {"atom": "H242", "bonds_angstrom": {"Si104": 1.477}, "iao_charge": -0.06}, {"atom": "Si109", "bonds_angstrom": {"H241": 1.475, "Si92": 2.338, "Ge111": 2.366, "Ge120": 2.372}, "bond_angles_degrees": [106.1, 106.7, 107.4, 108.5, 113.2, 114.3], "iao_charge": 0.15, "iao_charge_in_the_clean_stack": 0.07}, {"atom": "Si104", "bonds_angstrom": {"H242": 1.477, "Si114": 2.335, "Si94": 2.335, "Ge119": 2.377}, "bond_angles_degrees": [105.4, 106.5, 106.9, 111.2, 111.5, 114.6], "iao_charge": 0.12, "iao_charge_in_the_clean_stack": 0.04}, {"atom": "Ge84", "bonds_angstrom": {"Si80": 2.412, "Ge74": 2.465, "Ge95": 2.505}, "bond_angles_degrees": [97.1, 97.7, 99.7], "iao_charge": -0.2, "iao_charge_in_the_clean_stack": -0.02}, {"atom": "Ge89", "bonds_angstrom": {"Si71": 2.41, "Si91": 2.434, "Ge79": 2.458}, "bond_angles_degrees": [98.2, 99.9, 101.3], "iao_charge": -0.24, "iao_charge_in_the_clean_stack": -0.04}], "distances_across_the_defect_angstrom": {"Ge84–Ge89": 3.13, "Si109–Ge84": 3.68, "Si109–Ge89": 3.72, "Si104–Ge84": 3.72, "Si104–Ge89": 3.81, "Si109–Si104": 4.11}, "new_bonds_angstrom": {"Si104–H242": 1.48, "Si109–H241": 1.48}, "largest_move_of_a_host_atom_angstrom": {"within 5 Å": 0.45, "beyond": 0.04}, "localised_orbitals": [{"eV": 0.63, "spin": "both", "filling": 1.0, "share_on_the_near_atoms": 0.61, "largest_shares": {"Ge89": 0.14, "Ge84": 0.14, "Ge95": 0.07, "Si91": 0.06}}], "included_correction_for_periodic_images_eV": 0.09}], "hydrogen's_vibrations_in_r²SCAN": {"charge": "0", "stretches_with_only_that_bond's_atoms_moving_per_cm": [{"bond": "Si104–H242", "length_angstrom": 1.474, "with_H": {"harmonic": 2254, "anharmonic_fundamental": 2175}, "with_D": {"harmonic": 1621, "anharmonic_fundamental": 1581}}], "harmonic_modes_of_its_H_with_all_other_atoms_held_per_cm": [502, 536, 565, 641, 2215, 2236], "their_zero_point_energy_eV": {"H": 0.415, "D": 0.294}}, "higher_forms_with_the_passivant": {"charge 0": {"r²SCAN": [{"eV_higher": 0.47, "net_spin_moment_mu_B": 0, "new_bonds_angstrom": {"Ge84–H242": 1.52, "Si104–H241": 1.48}}, {"eV_higher": 0.68, "net_spin_moment_mu_B": 0, "new_bonds_angstrom": {"Ge84–H242": 1.52, "Si109–H241": 1.48}}]}, "charge −1": {"r²SCAN": [{"eV_higher": 0.43, "net_spin_moment_mu_B": 1, "new_bonds_angstrom": {"Ge89–H242": 1.53, "Si109–H241": 1.48}}, {"eV_higher": 0.52, "net_spin_moment_mu_B": 1, "new_bonds_angstrom": {"Ge84–H242": 1.53, "Si109–H241": 1.48}}]}, "charge −2": {"HSE06": [{"eV_higher": 0.41, "net_spin_moment_mu_B": 0, "new_bonds_angstrom": {"Ge89–H242": 1.54, "Si104–H241": 1.49}}]}}, "charges_tried_and_not_held_with_the_passivant": {"r²SCAN": {"+2": "a hole lay in the stack's own filled states, wholly or in part", "+1": "a hole lay in the stack's own filled states, wholly or in part"}}, "run_times": ["r²SCAN relaxation in our DFT code, 55 runs (239 to 241 atoms): 43 to 1,467 s each on 16 vCPUs (AMD EPYC, AMD EPYC 9755, Intel Xeon).", "search of the defect's forms with the learned potential PET-MAD, 6 runs (239 to 241 atoms): 161 to 585 s each on 16 vCPUs (AMD EPYC, Intel Xeon).", "r²SCAN single point with a search for lower states in our DFT code, 7 runs (239 to 241 atoms): 144 to 681 s each on 16 vCPUs (AMD EPYC, Intel Xeon).", "r²SCAN rough single points on the proposed forms in our DFT code, 13 runs (239 to 241 atoms): 74 to 206 s each on 16 vCPUs (AMD EPYC, AMD EPYC 9755, AMD EPYC 9R45, Intel Xeon, Intel Xeon 6975P-C).", "relaxations with a learned potential, and not DFT, 18 runs (239 to 241 atoms): 2 to 16 s each on one shared H100.", "r²SCAN relaxation in our DFT code, 30 runs (239 to 241 atoms): 11 to 35 s each on one H100.", "HSE06 relaxation in our DFT code, 6 runs (240 to 241 atoms): 14 to 27 s each on one H200.", "HSE06 single point with a search for lower states in our DFT code, 4 runs (240 to 241 atoms): 37 to 50 s each on one H200.", "HSE06 relaxation in our DFT code, 3 runs (239 atoms): 152 to 1,072 s each on 32 vCPUs (AMD EPYC, Intel Xeon).", "HSE06 relaxation in our DFT code, 6 runs (239 to 241 atoms): 18 to 57 s each on one H100.", "HSE06 single point with a search for lower states in our DFT code, 6 runs (239 to 241 atoms): 41 to 61 s each on one H100.", "HISS single point with a search for lower states in our DFT code, 7 runs (239 to 241 atoms): 55 to 81 s each on one H100.", "TASK single point with a search for lower states in our DFT code, 6 runs (239 to 241 atoms): 13 to 16 s each on one H100.", "TASK single point with a search for lower states in our DFT code (240 atoms): 131 s on 16 vCPUs (AMD EPYC).", "r²SCAN single point with a search for lower states in our DFT code, 8 runs (241 atoms): 15 to 44 s each on one H100.", "r²SCAN displacements of hydrogen in our DFT code (241 atoms): 1,668 s on 16 vCPUs (Intel Xeon Platinum 8488C)."]}